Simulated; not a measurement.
{"material": "amorphous Si₃₄Ge₂₆Te₄₀", "nominal_atomic_percent": {"Ge": 26.0, "Si": 34.0, "Te": 40.0}, "how_its_cells_were_made": "A learned potential (a NEP) cooled 6 melts of about 100 atoms (starting temperature 1200 K) at 0.7 K/ps, under 0.3 GPa, and another, PET-MAD, annealed them. VASP, in r²SCAN+rVV10 without spin, then relaxed each glass's atoms and volume at 0 K. The melts were cooled under a load, which was chosen to bring six trial glasses near their measured densities. So fast a quench leaves more disorder than a real glass has, and the composition may really crystallise or unmix.", "cell": "Number 1 of 6. One cell's values scatter about the glass's.", "atoms_in_the_cell": {"Ge": 26, "Si": 34, "Te": 40}, "structure": {"method": "A learned potential's quench, last relaxed in r²SCAN+rVV10 by our DFT code.", "cubic_cell_side_angstrom": 14.213, "positions_angstrom": {"Ge": [[4.8, 12.4, 4.5], [13.67, 4.14, 10.94], [5.32, 0.45, 3.83], [9.98, 6.81, 2.75], [9.68, 5.59, 0.6], [10.97, 5.77, 4.87], [7.74, 13.07, 6.33], [2.74, 5.41, 10.1], [3.66, 2.09, 4.91], [8.03, 1.29, 9.4], [8.12, 8.84, 0.66], [13.16, 9.21, 3.6], [2.93, 13.79, 0.53], [13.31, 13.09, 11.7], [11.59, 5.94, 8.23], [6.72, 12.92, 12.99], [1.05, 7.82, 3.81], [10.94, 10.98, 5.35], [12.11, 4.52, 1.23], [8.28, 2.77, 5.79], [4.46, 3.41, 10.77], [4.51, 3.34, 2.01], [3.39, 11.51, 13.56], [3.76, 13.66, 10.63], [10.89, 12.98, 9.03], [4.44, 13.96, 8.28]], "Si": [[9.77, 12.09, 7.11], [7.56, 0.66, 4.74], [2.51, 9.62, 4.5], [11.74, 1.95, 7.41], [3.31, 12.85, 6.37], [6.79, 13.61, 8.43], [7.22, 11.53, 9.57], [1.06, 8.57, 11.47], [13.1, 6.55, 10.12], [4.5, 10.46, 1.18], [7.95, 7.69, 3.79], [5.97, 0.94, 13.51], [4.91, 11.97, 11.84], [6.57, 11.14, 5.47], [5.94, 4.87, 3.39], [2.11, 1.38, 13.34], [6.6, 4.51, 5.66], [9.49, 2.52, 7.92], [9.76, 3.74, 4.15], [4.07, 1.4, 12.07], [1.46, 10.76, 12.35], [3.33, 11.25, 3.07], [4.23, 8.08, 5.11], [10.1, 4.33, 9.31], [4.92, 0.94, 1.45], [4.62, 8.14, 1.41], [9.52, 14.11, 10.65], [4.69, 4.8, 7.04], [1.84, 3.39, 0.29], [6.88, 3.1, 10.67], [10.05, 10.91, 12.21], [5.63, 7.29, 3.36], [8.37, 12.29, 11.42], [10.79, 1.79, 3.36]], "Te": [[13.81, 11.49, 13.83], [1.6, 12.19, 10.21], [9.33, 8.55, 12.45], [13.04, 0.13, 8.61], [12.64, 11.87, 3.68], [13.23, 5.21, 3.52], [0.72, 7.9, 9.01], [1.53, 12.93, 2.53], [7.91, 5.32, 9.98], [6.86, 11.52, 1.0], [1.75, 10.84, 6.6], [11.15, 3.49, 11.5], [2.08, 7.8, 1.3], [3.09, 7.28, 12.06], [7.68, 2.75, 13.06], [12.91, 7.95, 12.28], [13.36, 3.92, 7.84], [5.47, 9.95, 10.52], [1.75, 0.51, 5.8], [6.21, 7.26, 13.86], [8.49, 10.23, 3.96], [4.06, 4.56, 13.97], [0.41, 1.51, 11.5], [9.0, 0.1, 2.73], [4.83, 6.53, 8.86], [8.82, 10.03, 8.26], [11.87, 10.93, 10.35], [12.12, 0.77, 5.23], [10.96, 0.43, 12.69], [8.05, 6.59, 6.13], [0.0, 5.0, 13.76], [11.42, 8.73, 1.7], [2.02, 3.39, 2.87], [5.52, 9.34, 6.94], [2.77, 6.02, 5.7], [12.06, 8.79, 6.02], [10.44, 12.24, 0.1], [8.06, 3.91, 2.2], [3.84, 2.54, 8.21], [12.36, 1.88, 1.39]]}}, "density": {"method": "The volume that VASP's r²SCAN+rVV10 gave after the learned potential's quench.", "known_error": "It was about 4% under the measured density in 32 chalcogenide glasses and films.", "g_per_cm3": 4.6}, "thermal_conductivity": {"method": "Calculated by the harmonic theory of Allen and Feldman, in r²SCAN+rVV10 without spin, by our plane-wave PAW DFT code. That relaxed the cell's atoms again at its volume, to 0.003 eV/Å, and found its force constants by perturbation theory, at 300 eV and Γ. They were interpolated to 4×4×4 wavevectors. The long-ranged forces of the Born charges are left out in this cell, where the filled and empty levels at that k-point, which may be a defect's, lie within 0.5 eV, and the levels there are smeared by 0.05 eV. A mode's diffusivity sums its couplings to the others by the heat flux, and we gave that sum's delta function a Gaussian's standard deviation of 0.44 meV, which is four spacings of the lower half of the modes. The modes have Bose–Einstein statistics, and the structure is frozen at every temperature. Anharmonicity, the long free paths of sound waves, any electrons' heat and a film's interfaces are left out.", "known_error": "It usually reads low, and it failed its check on changes. For about 35 chalcogenide glasses and films at room temperature, it gave a median of about 0.75 of the measured value, and 0.6 to 1.15 for eight in ten. Most bulk selenides read about 0.7, as did Ge₂Sb₂Te₅, the best-measured film, while one laboratory's films and two Te-rich glasses mostly read high. It followed the changes among bulk Ge–Ga–Se glasses, but among like tellurides it did worse than assuming none. Other temperatures are unchecked, and many such glasses soften or crystallise below 600 K.", "at_300_k_w_per_m_k": 0.168, "along_x_y_and_z_at_300_k_w_per_m_k": [0.164, 0.173, 0.167], "by_temperature_w_per_m_k": {"100 K": 0.15, "150 K": 0.16, "200 K": 0.164, "250 K": 0.167, "300 K": 0.168, "400 K": 0.17, "500 K": 0.17, "600 K": 0.171}}, "run_times": ["r²SCAN+rVV10 relaxation, perturbation theory and Allen–Feldman sums in our DFT code (100 atoms): 720 s on 16 vCPUs (AMD EPYC)."]}